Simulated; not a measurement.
{"material": "amorphous SiO₂/largely crystalline HfO₂ with an oxide layer of Gd", "family": "dipole layers between amorphous silica and largely crystalline hafnia", "design": {"dopant": "Gd", "codopant": null, "share": 50}, "added_cations_1e14_per_cm2": {"Gd": 7.26}, "method": "Learned potentials made this structure. NEP89 quenched the two films, and PET-MAD relaxed them, and then, with every mass set to 25 u, melted the middle of the stack at 5000 K, held it at 3200 K for 4.5 ps, cooled it to 1400 K in 9 ps and then to 100 K, and relaxed it. r²SCAN in VASP at 420 eV (PAW, Γ point, dipole correction) then relaxed it for up to 12 steps, towards 0.12 eV/Å. Atoms tagged 0 stayed where the potentials put them, and those tagged 2 moved as one body. A threshold shift is the vacuum step of a blank, which is the same stack with a layer of HfO₂, less this stack's. The learned potential is poor for open 4f shells, so it melted Y in place of Gd, and only the DFT relaxation tells the two apart. There Gd is trivalent, with its 4f electrons held in the core, so their levels are left out of the gap. Our DFT code has no PAW file of Eu, Gd or Yb with 4f in the core, so VASP calculated these cells. The undoped ones are our DFT code's.", "check_against_measurements": "This method missed its check: for six elements, differences between mean shifts were 0.32 V off, where 0.25 was allowed and predicting no change gives 0.44. That supports a large change's direction, and not its size. The other quantities are unchecked. Measured with Gd alone, in other stacks: about −0.35 V from a cap of unknown dose, though +0.11 V without the gate's silicon overlayer (Caraveo-Frescas et al., Applied Physics Letters, 2012).", "limits": "There is no silicon channel, gate metal or fixed charge, and the layer was put at the interface by hand. The potentials have no explicit long-range electrostatics. PET-MAD's energies favour large dipoles more than r²SCAN's do, so it probably exaggerates differences between layers. The slab's free faces can set its gap. The melt's height is fixed by an assumed volume for each oxide, which the added thickness mostly repeats.", "note": "This is one small glass. Its step scatters from glass to glass by 0.6 to 1.2 V, depending on the layer, so only the mean of many is a prediction. A state's shares are of its weight inside VASP's PAW spheres, and another division would give other shares.", "zero_of_the_shifts": "The blank only adds HfO₂ to HfO₂, which should shift nothing, yet its vacuum step lies 0.26 ± 0.05 V from that of the stack with no layer, for an unknown cause. So the zero of these shifts is unsure by about that much, and those from the blank were mostly more negative than the measured ones.", "threshold_shift_of_all_cells_V": {"mean": -0.396, "standard_error": 0.07, "cells": 127, "mean_from_the_stack_with_no_layer": -0.132}, "r2SCAN": {"vacuum_step_hafnia_less_silica_eV": 1.322, "slab_gap_eV": 2.974, "highest_filled_state_shares": {"O": 0.94, "Si": 0.0, "Hf": 0.06, "Gd": 0.0}, "lowest_empty_state_shares": {"O": 0.52, "Si": 0.46, "Hf": 0.0, "Gd": 0.02}, "threshold_shift_V": -3.112, "largest_force_left_eV_per_angstrom": 0.09, "dopants": {"Gd": {"effective_coordination_number": 5.29, "oxygen_bond_angstrom": 2.294, "share_of_its_oxygens_on_Si": 0.58, "share_of_its_oxygens_on_Hf": 0.47}}, "Si_O_Si_bridges": 38, "oxygens_on_one_Si": 19, "O_O_bonds": 0}, "structure_from_the_learned_potentials": {"cell_angstrom": [10.5, 10.5, 29.0], "elements": "O O Si O Si O Si O O O O Si O Si O O Si O O O O O O Si O O O O Si O O O Si Si Si O O Si O O Si O Si O O Si Si O O Si O Si Si O Si Si O O O O O O O O O O O Si O O Si Si Hf O O Hf O Hf Hf O O O O O O Hf O Hf O O O O O Hf Hf O Hf Hf O O Hf Hf O O Hf Hf Hf O O Hf O Hf O O O O O O Hf Hf O O O Hf O Hf O O O O O O O O O O O O Hf O O O Hf Hf O O Gd Gd O O Gd O O O Gd O O Gd Gd O O Gd Gd O", "tags": "11100011000100101010111111001111011110100100110001010000101110011011010122222211221222221121222212211121121121211122221212121121112111112112112111111111111111111111", "positions_angstrom": [[8.422, 1.985, 15.2], [3.44, 5.787, 9.741], [9.919, 5.37, 11.773], [10.055, 2.446, 8.844], [4.059, 4.326, 5.894], [10.076, 6.903, 7.686], [1.531, 7.401, 11.228], [4.294, 5.354, 13.709], [9.13, 8.247, 5.807], [6.52, 6.773, 7.649], [8.006, 0.011, 5.739], [5.188, 9.668, 10.518], [5.602, 4.932, 5.828], [1.937, 6.441, 5.586], [1.326, 7.395, 9.6], [5.473, 0.71, 6.476], [7.128, 6.631, 14.187], [7.048, 4.171, 7.881], [6.466, 0.16, 10.562], [9.766, 10.467, 7.592], [8.95, 0.53, 10.117], [5.417, 8.238, 9.655], [4.093, 0.088, 9.76], [3.907, 1.601, 9.202], [5.201, 2.527, 8.883], [0.947, 8.801, 11.755], [3.003, 5.303, 5.048], [2.064, 6.485, 7.211], [7.606, 1.229, 10.894], [6.74, 5.008, 14.447], [1.348, 4.297, 8.884], [4.898, 3.062, 15.236], [3.913, 1.186, 6.32], [8.037, 7.848, 11.646], [6.384, 3.605, 9.317], [4.787, 9.206, 11.967], [0.983, 5.943, 11.781], [9.46, 9.825, 6.102], [5.94, 4.808, 10.258], [7.665, 1.368, 7.934], [1.809, 9.397, 5.843], [7.828, 7.862, 9.967], [6.841, 5.403, 6.825], [6.835, 9.361, 7.852], [7.409, 2.669, 10.201], [0.202, 3.537, 9.784], [6.793, 7.977, 8.708], [0.389, 10.054, 5.318], [3.007, 0.001, 5.611], [2.279, 9.35, 15.707], [3.948, 2.685, 5.602], [2.715, 5.067, 8.599], [1.074, 7.456, 8.046], [0.328, 6.162, 5.281], [9.141, 1.09, 8.608], [9.542, 6.713, 6.159], [3.199, 0.834, 17.821], [3.537, 4.511, 7.375], [2.474, 3.5, 12.732], [4.836, 5.396, 16.329], [9.691, 4.663, 10.323], [3.166, 1.264, 7.766], [1.465, 8.93, 7.406], [0.651, 2.643, 11.059], [2.969, 7.291, 11.954], [2.218, 7.992, 5.081], [8.133, 1.362, 12.385], [5.151, 4.596, 14.903], [8.254, 5.712, 6.046], [3.077, 2.453, 10.292], [6.946, 0.243, 6.982], [2.17, 2.37, 11.674], [9.828, 8.806, 23.515], [2.824, 2.309, 21.946], [8.073, 4.713, 23.941], [8.077, 0.899, 22.426], [9.822, 2.311, 21.943], [4.575, 0.899, 22.429], [4.367, 5.03, 18.39], [8.05, 1.359, 20.283], [2.824, 7.557, 21.93], [1.076, 9.951, 23.947], [9.02, 8.251, 17.764], [8.079, 9.955, 23.947], [9.826, 5.029, 22.127], [6.327, 8.808, 23.519], [6.325, 10.284, 22.137], [1.078, 6.144, 22.409], [7.705, 9.107, 19.819], [6.132, 3.784, 18.948], [4.573, 9.954, 23.952], [0.732, 5.31, 15.523], [9.831, 7.557, 21.927], [2.826, 3.562, 23.528], [6.325, 3.565, 23.523], [8.074, 2.269, 23.899], [2.879, 0.093, 19.516], [9.824, 3.563, 23.525], [9.827, 10.283, 22.131], [10.178, 0.358, 14.1], [5.055, 7.568, 16.697], [7.811, 5.041, 18.663], [4.577, 2.267, 23.903], [4.498, 6.091, 20.239], [6.142, 7.912, 19.764], [1.076, 0.898, 22.425], [9.9, 1.942, 19.722], [1.156, 6.354, 20.358], [1.076, 7.508, 23.885], [7.862, 9.897, 17.898], [1.076, 4.707, 23.943], [0.69, 4.589, 17.498], [6.239, 6.363, 18.276], [1.906, 8.12, 14.658], [6.326, 5.03, 22.121], [8.079, 7.515, 23.881], [6.321, 2.31, 21.942], [2.828, 5.027, 22.129], [2.774, 7.39, 19.807], [8.077, 6.148, 22.407], [6.4, 1.014, 17.922], [4.577, 4.711, 23.943], [1.603, 8.958, 19.453], [2.826, 8.806, 23.517], [1.143, 1.091, 20.216], [7.804, 0.34, 14.213], [1.072, 2.264, 23.9], [4.316, 8.863, 19.885], [9.222, 6.792, 11.733], [6.115, 8.817, 17.783], [6.328, 7.56, 21.928], [9.729, 3.786, 19.015], [0.176, 2.846, 16.383], [4.545, 1.069, 20.309], [9.486, 0.795, 18.093], [2.572, 4.241, 18.145], [4.58, 7.514, 23.881], [5.98, 0.183, 14.686], [6.207, 1.884, 19.663], [2.826, 10.282, 22.134], [8.727, 5.104, 16.971], [6.841, 7.012, 12.517], [4.576, 6.146, 22.408], [10.138, 0.93, 16.055], [0.877, 9.692, 16.456], [0.441, 6.516, 17.887], [10.173, 7.542, 16.088], [4.866, 6.252, 11.411], [6.079, 7.53, 14.994], [8.524, 9.966, 15.925], [10.293, 0.185, 12.05], [9.833, 4.448, 13.042], [8.37, 9.228, 12.382], [3.653, 8.94, 16.477], [2.052, 5.341, 13.751], [2.844, 0.121, 14.837], [2.023, 0.826, 12.12], [2.895, 9.46, 12.946], [9.076, 4.099, 15.05], [8.662, 6.742, 14.601], [8.158, 6.297, 20.153], [10.02, 7.744, 19.627], [4.621, 1.051, 16.104], [3.554, 6.818, 17.996]]}, "structure_after_r2SCAN": {"cell_angstrom": [10.5, 10.5, 29.0], "elements": "O O Si O Si O Si O O O O Si O Si O O Si O O O O O O Si O O O O Si O O O Si Si Si O O Si O O Si O Si O O Si Si O O Si O Si Si O Si Si O O O O O O O O O O O Si O O Si Si Hf O O Hf O Hf Hf O O O O O O Hf O Hf O O O O O Hf Hf O Hf Hf O O Hf Hf O O Hf Hf Hf O O Hf O Hf O O O O O O Hf Hf O O O Hf O Hf O O O O O O O O O O O O Hf O O O Hf Hf O O Gd Gd O O Gd O O O Gd O O Gd Gd O O Gd Gd O", "tags": "11100011000100101010111111001111011110100100110001010000101110011011010122222211221222221121222212211121121121211122221212121121112111112112112111111111111111111111", "positions_angstrom": [[8.495, 1.898, 15.182], [3.462, 5.808, 9.736], [9.901, 5.38, 11.684], [10.055, 2.446, 8.844], [4.059, 4.326, 5.894], [10.076, 6.903, 7.686], [1.527, 7.349, 11.23], [4.452, 5.327, 13.566], [9.13, 8.247, 5.807], [6.52, 6.773, 7.649], [8.006, 0.011, 5.739], [5.215, 9.643, 10.498], [5.602, 4.932, 5.828], [1.937, 6.441, 5.586], [1.332, 7.378, 9.596], [5.473, 0.71, 6.476], [7.231, 6.61, 14.107], [7.048, 4.171, 7.881], [6.472, 0.152, 10.594], [9.766, 10.467, 7.592], [8.933, 0.507, 10.095], [5.41, 8.248, 9.59], [4.116, 0.092, 9.772], [3.929, 1.601, 9.197], [5.226, 2.506, 8.844], [0.994, 8.778, 11.732], [3.003, 5.303, 5.048], [2.064, 6.485, 7.211], [7.621, 1.222, 10.908], [6.864, 4.991, 14.364], [1.381, 4.274, 8.857], [5.056, 3.023, 15.075], [3.913, 1.186, 6.32], [8.112, 7.867, 11.605], [6.393, 3.592, 9.309], [4.838, 9.049, 11.908], [0.995, 5.865, 11.746], [9.46, 9.825, 6.102], [5.952, 4.809, 10.223], [7.665, 1.368, 7.934], [1.809, 9.397, 5.843], [7.836, 7.902, 9.941], [6.841, 5.403, 6.825], [6.835, 9.361, 7.852], [7.407, 2.651, 10.194], [0.222, 3.546, 9.759], [6.793, 7.977, 8.708], [0.389, 10.054, 5.318], [3.007, 0.001, 5.611], [2.373, 9.353, 15.69], [3.948, 2.685, 5.602], [2.741, 5.062, 8.615], [1.074, 7.456, 8.046], [0.328, 6.162, 5.281], [9.141, 1.09, 8.608], [9.542, 6.713, 6.159], [3.261, 0.777, 17.717], [3.537, 4.511, 7.375], [2.506, 3.504, 12.736], [4.896, 5.359, 16.184], [9.702, 4.693, 10.214], [3.166, 1.264, 7.766], [1.465, 8.93, 7.406], [0.701, 2.671, 11.031], [2.946, 7.212, 12.001], [2.218, 7.992, 5.081], [8.176, 1.366, 12.381], [5.282, 4.565, 14.785], [8.254, 5.712, 6.046], [3.127, 2.491, 10.272], [6.946, 0.243, 6.982], [2.22, 2.396, 11.657], [9.92, 8.743, 23.344], [2.916, 2.246, 21.776], [8.165, 4.65, 23.771], [8.169, 0.836, 22.256], [9.914, 2.248, 21.773], [4.667, 0.836, 22.259], [4.457, 4.986, 18.264], [8.141, 1.329, 20.125], [2.916, 7.493, 21.759], [1.168, 9.888, 23.776], [9.046, 8.173, 17.648], [8.171, 9.892, 23.777], [9.918, 4.966, 21.956], [6.419, 8.744, 23.348], [6.417, 10.22, 21.967], [1.17, 6.081, 22.239], [7.788, 9.091, 19.699], [6.213, 3.738, 18.781], [4.665, 9.891, 23.782], [0.784, 5.241, 15.41], [9.923, 7.494, 21.756], [2.918, 3.499, 23.357], [6.417, 3.502, 23.352], [8.166, 2.206, 23.728], [2.968, 0.056, 19.419], [9.916, 3.5, 23.355], [9.919, 10.22, 21.961], [10.277, 0.35, 14.043], [5.148, 7.52, 16.608], [7.872, 5.017, 18.527], [4.669, 2.204, 23.732], [4.581, 6.016, 20.08], [6.261, 7.858, 19.644], [1.168, 0.835, 22.255], [9.984, 1.921, 19.598], [1.275, 6.3, 20.192], [1.168, 7.445, 23.715], [7.937, 9.844, 17.8], [1.168, 4.644, 23.773], [0.766, 4.579, 17.407], [6.306, 6.315, 18.122], [1.992, 8.11, 14.634], [6.418, 4.967, 21.951], [8.171, 7.451, 23.71], [6.413, 2.246, 21.772], [2.92, 4.964, 21.959], [2.888, 7.347, 19.659], [8.169, 6.084, 22.237], [6.494, 0.962, 17.807], [4.669, 4.648, 23.773], [1.73, 8.914, 19.308], [2.918, 8.742, 23.347], [1.213, 1.033, 20.062], [7.889, 0.263, 14.169], [1.164, 2.201, 23.729], [4.436, 8.79, 19.749], [9.352, 6.872, 11.578], [6.223, 8.767, 17.656], [6.42, 7.497, 21.758], [9.8, 3.761, 18.888], [0.263, 2.806, 16.316], [4.657, 1.013, 20.153], [9.561, 0.745, 17.986], [2.658, 4.223, 17.986], [4.672, 7.45, 23.71], [6.05, 0.113, 14.542], [6.303, 1.858, 19.535], [2.918, 10.218, 21.963], [8.804, 5.112, 16.855], [6.959, 6.978, 12.438], [4.668, 6.083, 22.238], [10.217, 0.907, 16.013], [0.963, 9.695, 16.412], [0.557, 6.497, 17.742], [10.251, 7.563, 15.964], [4.915, 6.288, 11.44], [6.158, 7.495, 14.89], [8.634, 9.881, 15.827], [10.37, 0.209, 11.999], [9.632, 4.418, 12.88], [8.414, 9.242, 12.351], [3.78, 8.923, 16.377], [2.191, 5.425, 13.735], [2.904, 0.126, 14.797], [2.107, 0.839, 12.051], [2.952, 9.452, 12.928], [9.156, 4.021, 14.973], [8.767, 6.775, 14.448], [8.194, 6.266, 20.007], [10.148, 7.757, 19.501], [4.741, 1.022, 16.029], [3.65, 6.77, 17.847]]}, "run_times": ["melt and quench of 2 cells with the learned potential PET-MAD, 64 runs (164 atoms): 2,354 to 4,982 s each on 4 vCPUs (AMD EPYC, Intel Xeon).", "r²SCAN relaxation in VASP, 128 runs (164 atoms): 1,077 to 14,718 s each on 16 vCPUs (AMD EPYC, Intel Xeon).", "HSE06 single point in VASP, 4 runs (164 atoms): 1,086 to 1,858 s each on 16 vCPUs (AMD EPYC)."]}